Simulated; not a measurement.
{"formula": "InSe", "space_group": "P6_3/mmc", "property": "quasiparticle band gap", "method": {"name": "G₀W₀ from r²SCAN, without phonons or spin–orbit coupling, but for the values that name the coupling", "program": "dft", "known_error": "In our tests on 16 semiconductors with heavy atoms, none an oxide, G₀W₀ from r²SCAN missed the measured band gap by 0.2 eV on average without spin–orbit coupling, and by 0.13 with it."}, "notes": ["For the gap with spin–orbit coupling, each band edge is moved as the coupling moves it in r²SCAN.", "The DFT code gives the quasiparticle levels, and our own scripts extrapolate them in plane waves and k-points and interpolate them onto a denser mesh of k-points."], "structure": {"cell": {"a": 4.017, "c": 16.931}, "sites": [["In", "4f", "1/3", "2/3", 0.1677], ["Se", "4f", "1/3", "2/3", 0.5928]], "relaxed_in": "r²SCAN+rVV10", "starting_structure": "a calculated one from the Materials Project"}, "values": {"band_gap_eV": 1.46, "gap_type": "direct", "valence_top_at": "Γ", "conduction_bottom_at": "Γ", "least_direct_gap_eV": 1.46, "numerical_error_eV": 0.06, "quasiparticle_weight_at_valence_top": 0.77, "quasiparticle_weight_at_conduction_bottom": 0.8, "gap_between_the_same_states_in_r²SCAN_eV": 0.89, "gap_between_the_same_states_with_bare_exchange_eV": 5.7, "band_gap_with_spin_orbit_eV": 1.44, "least_direct_gap_with_spin_orbit_eV": 1.44}, "measured": ["Measured: band gap 1.28 eV.", "Measured: band gap 1.34 eV (single crystal, 17 K, optical absorption edge).", "Measured: band gap 1.27 eV (300 K, optical absorption)."], "ground_state": {"method": "r²SCAN+rVV10", "program": "dft", "energy_above_hull_meV_per_atom": 0, "band_gap_eV": 0.85, "magnetic_order": "none"}, "notes_on_the_results": {"notes": ["G₀W₀ starts from r²SCAN without rVV10, whose gap on this structure is 0.89 eV.", "On 72 k-points, with the screening and the empty bands cut off at 100 eV, G₀W₀'s gap is an unconverged 1.43 eV. Extrapolating the mesh, from 25 and 72 points, changes that by +0.04 eV. Extrapolating the basis, by runs with harder PAW files and cutoffs of up to 260 eV on a coarser mesh, and by a remainder that is fitted to higher cutoffs in small cells, changes it by 0.00 eV. The numerical error is about ±0.06 eV, mostly from the basis."]}, "run_times": {"this_property": ["G₀W₀@r²SCAN quasiparticle energies with their ground state, 4 runs (8 atoms): from 20 s (4 k-points, 595 bands, 100 eV screening cutoff) to 58 s (4 k-points, 1,212 bands, 165 eV screening cutoff) on 4 vCPUs (AMD EPYC), summing to 2.6 min.", "G₀W₀@r²SCAN quasiparticle energies with their ground state, 2 runs (8 atoms): 30 s (4 k-points, 2,326 bands, 260 eV screening cutoff) and 39 s (72 k-points, 595 bands, 100 eV screening cutoff) on 16 vCPUs.", "r²SCAN+rVV10 single point with band energies (8 atoms, 128 k-points, bands at 14 k-points): 8 s on 4 vCPUs (Intel Xeon 6975P-C).", "r²SCAN single point, 2 runs (8 atoms): 5 s (72 k-points) and 9 s (243 k-points) on 4 vCPUs (Intel Xeon 6975P-C).", "r²SCAN single point with band energies, 2 runs (8 atoms, 128 k-points): 8 s (bands at 3 k-points) and 9 s (bands at 78 k-points) on 4 vCPUs.", "r²SCAN+SOC single point with band energies (8 atoms, 98 k-points, with a search for the band edges over many further k-points): 9 s on 16 vCPUs (Intel Xeon).", "Together these used 34 vCPU-minutes."]}}